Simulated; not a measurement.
{"formula": "Y3Fe5O12", "space_group": "Ia-3d", "property": "the electronic permittivity and Born charges in a chosen functional, on the same structure", "method": {"name": "the electrons' response, starting from the crystal as relaxed in r²SCAN+U (U = 2.5 eV on Fe)", "program": "our DFT code", "settings": {"functional": "pbesol"}, "run_in": "PBEsol", "as_run": ["Our DFT code calculated the response to a field by perturbation theory in PBEsol, on the structure from r²SCAN+U, in its magnetic order."], "by_quantity": ["birefringence: PBEsol, on the structure from r²SCAN+U, of the electrons alone, at long wavelengths; in size", "electronic permittivity: PBEsol, on the structure from r²SCAN+U", "refractive index: PBEsol, on the structure from r²SCAN+U, of the electrons alone, at long wavelengths"], "in_general": "Perturbation theory in the chosen functional, with no U, gives the electrons' response to a uniform field, with local fields and exchange and correlation. The structure and magnetic order stay the ground state's, so a difference between functionals is the electrons' alone. Against about 20 crystals' measurements, the mean permittivity in PBEsol was typically 10% high, in r²SCAN 4% high and in HSE06 2% off, more at narrow gaps. Our DFT code, or in a repeat VASP, gives the permittivity and the Born charges, and our own scripts impose the crystal's symmetry and the charges' sum rule, and take square roots for the indices."}, "structure": {"cell": {"a": 12.394}, "sites": [["Y", "24c", 0.125, 0, 0.25], ["Fe", "16a", 0, 0, 0], ["Fe", "24d", 0.375, 0, 0.25], ["O", "96h", 0.0268, 0.0568, 0.6507]], "relaxed_in": "r²SCAN+U (U = 2.5 eV on Fe)", "starting_structure": "a measured one from the Crystallography Open Database"}, "values": {"electronic_permittivity_in_PBEsol": 9.98, "refractive_index_in_PBEsol": 3.159, "birefringence_in_PBEsol": 0}, "notes_on_the_results": {"notes": ["Our DFT code calculated the response to a field by perturbation theory in PBEsol, on the structure from r²SCAN+U, in its magnetic order.", "Electronic permittivity ε∞, with the ions held: 9.98. Well below the gap and above the vibrations, the mean gives a refractive index of 3.159.", "Born charges in e, as means over directions: Y +3.94, Fe1 +5.24, Fe2 +2.59 (principal values +2.08, +2.08 and +3.60), O −2.51 (principal values −3.51, −2.08 and −1.92)."]}, "run_times": {"this_calculation": ["Our DFT code, PBEsol single point (80 atoms, 3×3×3 k-mesh, spin-polarised): 23 s on 16 vCPUs (AMD EPYC).", "Our DFT code, PBEsol DFPT permittivity and Born charges with their ground state (80 atoms, 3×3×3 k-mesh, 6×6×6 k-mesh for the field's response in a reduced basis, spin-polarised): 11 min on 32 vCPUs (AMD EPYC).", "Together these used 5.8 vCPU-hours."]}}